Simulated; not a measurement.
{"formula": "SrCa3Hf4O12", "space_group": "Pm", "property": "point defect", "of": {"defect": "O vacancy", "site": ["O", "1b", 0.0891, 0.5, 0.4894]}, "method": {"name": "DD-RSH-CAM supercell at one k-point, with the atoms held where r²SCAN left them after a search in PBEsol, and corrected for its size", "program": "VASP 6.6.1, with our DFT code for the band gap and the permittivities, and pydefect 0.10.1 for the correction", "known_error": "Seven anion vacancies' levels were 0.2 eV from measured ones on average."}, "notes": ["The remaining notes are on the crystal's structure and ground state.", "The gap in r²SCAN is typically 20 to 30% too narrow, by our tests."], "caution": "Some of these results are doubtful; see the notes after them.", "values": {"host_band_gap_eV": 7.51, "stable_charges": [2, 1, 0], "further_charges_may_be_stable": true, "transition_levels": [{"charges": "+2/+1", "above_valence_band_eV": 4.6, "below_conduction_band_eV": 2.92}, {"charges": "+1/0", "above_valence_band_eV": 5.44, "below_conduction_band_eV": 2.07}]}, "structure": {"cell": {"a": 5.61, "b": 8.022, "c": 5.752, "beta": 89.91}, "sites": [["Sr", "1a", -0.0015, 0, -0.0039], ["Ca", "1a", 0.4754, 0, 0.5063], ["Ca", "1b", 0.4986, 0.5, 0.415], ["Ca", "1b", 0.9782, 0.5, 0.9064], ["Hf", "2c", 0.4884, 0.2531, 0.9591], ["Hf", "2c", 0.9896, 0.2522, 0.4565], ["O", "1a", 0.5664, 0, 0.9201], ["O", "1a", 0.8894, 0, 0.4405], ["O", "1b", 0.0891, 0.5, 0.4894], ["O", "1b", 0.3858, 0.5, 1.0015], ["O", "2c", 0.1965, 0.2093, 0.7491], ["O", "2c", 0.2914, 0.1982, 0.2582], ["O", "2c", 0.6947, 0.3063, 0.6648], ["O", "2c", 0.7904, 0.3024, 0.1591]], "relaxed_in": "r²SCAN", "starting_structure": "a calculated one from the Materials Project"}, "ground_state": {"method": "r²SCAN", "program": "our DFT code", "energy_above_hull_meV_per_atom": 8, "magnetic_order": "none"}, "notes_on_the_results": {"notes": ["Charges from +2 to 0 were calculated, in a supercell of 80 atoms whose images lie 11.2 Å apart. There, at one mean-value k-point, away from Γ, VASP relaxed eight defect structures with PBEsol, and then, with r²SCAN, the best at each charge that the defect held. A relaxation stops, often at its first step in the second functional, once it is predicted to gain under 4 meV more in the first or 8 meV in the second, and that gain is counted. One that runs out of steps may have up to 50 meV left. The size correction (after Kumagai and Oba) uses a static permittivity of 24 to 37 by axis. Of three sites it is on the one that is lowest at a charge of +2, by 0.18 and 0.24 eV in PBEsol. Its other charges were started only there, and on another site its levels may differ. Of the eight sites that O has, only three were calculated.", "VASP then ran DD-RSH-CAM on three of the defect's structures and on the perfect cell, with the atoms held. Those are the states that were stable in r²SCAN or might become so, and the hybrid hasn't tested any other charge. The valence-band top is the perfect cell's highest level, moved by r²SCAN's step from its k-point to the true top, and the gap of 7.5 eV is DD-RSH-CAM's by our DFT code. These values leave out spin–orbit coupling, which narrows the ground state's gap by 0.08 eV. DD-RSH-CAM's share of exact exchange falls from 100% at short range to 24% at long range, which is the inverse of the crystal's electronic permittivity, and is half way between at 0.3 Å. Where a band edge is made of d levels whose shell isn't full, DD-RSH-CAM's gap can be far too wide: by 1 to 3 eV in the monoxides from MnO to NiO (Liu et al., 2020, J. Phys.: Condens. Matter 32, 015502). In our tests it is 0.7 eV too wide in TiO₂, whose shell is empty, and in LiCoO₂, whose cobalt has no moment, it is 6.5 eV where HSE06 gives 4.2.", "As the Fermi level rises through the gap, the defect's charge goes from +2 to +1, then 0. (+2/+1) lies 4.60 eV above the valence-band top and 2.92 eV below the conduction-band bottom. (+1/0) lies 5.44 eV above the valence-band top and 2.07 eV below the conduction-band bottom. No negative state was found to be stable in the gap.", "Counting from the valence-band top, the study from r²SCAN's energies, in HSE06's gap of 6.1 eV, has (+2/+1) at 3.65 eV; (+1/0) at 4.54 eV. That puts (+2/+1) 2.42 eV and (+1/0) 1.53 eV below HSE06's conduction-band bottom.", "At a charge of +2, its 2 nearest Hf (at first 2.07 Å away) move about 0.25 Å outwards, and its 2 nearest Ca (at first 2.34 to 2.48 Å away) move about 0.2 Å outwards. At a charge of +1, with one unpaired electron and 52% of the atoms' spin on two Hf, its 2 nearest Hf (at first 2.07 Å away) move about 0.1 Å outwards, and its 2 nearest Ca (at first 2.34 to 2.48 Å away) move about 0.1 Å outwards. At a charge of 0, its 2 nearest Hf (at first 2.07 Å away) move by under 0.05 Å on average, and its 2 nearest Ca (at first 2.34 to 2.48 Å away) move about 0.05 Å outwards.", "No run was made at a negative charge, since the search stops where PBEsol shows no level of the defect's own for more electrons, so such a state isn't ruled out."]}, "run_times": {"this_property": ["Our DFT code, r²SCAN DFPT permittivity and Born charges with their ground state (20 atoms, 36 k-points, further k-points of its own for the field's response): 36 s on 16 vCPUs (Intel Xeon).", "Our DFT code, RPA@r²SCAN dielectric matrix at one q-point with its ground state (20 atoms, 2 k-points, 1,080 empty bands, 150 eV screening cutoff): 28 s on 16 vCPUs (Intel Xeon).", "Our DFT code, DD-RSH-CAM single point (20 atoms, 24 k-points): 2.3 min on 16 vCPUs (Intel Xeon).", "Our DFT code, DD-RSH-CAM's screened stand-in single point with band energies (20 atoms, 24 k-points, bands at 1 k-point): 1.7 min on 16 vCPUs (Intel Xeon).", "Our DFT code, r²SCAN single point (20 atoms, 36 k-points): 23 s on 4 vCPUs (Intel Xeon).", "Our DFT code, HSE06 single point with band energies (20 atoms, 24 k-points, bands at 1 k-point): 90 s on 16 vCPUs (Intel Xeon).", "Our DFT code, r²SCAN single point with band energies (20 atoms, 84 k-points, bands at 4 k-points): 39 s on 4 vCPUs (Intel Xeon).", "Our DFT code, r²SCAN DFPT Γ-point phonons, permittivity and Born charges with their ground state (20 atoms, 36 k-points, further k-points of its own for the field's response): 93 s on 16 vCPUs (AMD EPYC).", "pydefect, finite-size charge corrections, 10 runs: 1 to 3 s each on 4 vCPUs, summing to 20 s.", "Its runs, timed or not, include those on the perfect crystal, and the semilocal search for the defect's structures."]}}